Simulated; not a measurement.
{"defect": "a vacancy of N", "passivant": "2 F", "place": "0.5 Å into the GaN from interface 1, GaN(1-100) under SiO₂", "stack": "SiO₂ on GaN(1-100)", "series": ["the passivants of one N vacancy (at N148, a vacancy of N) in a stack of SiO₂ on GaN(1-100), by the passivant"], "model": "The clean cell has 269 atoms and is 12.7 × 10.4 Å in the plane. It repeats 13 Å of GaN and 12 Å of amorphous SiO₂, with no vacuum. In the plane the GaN has r²SCAN's lattice constant (a = 3.184 Å). The film is one small, fully bonded network of about 2.2 g/cm³, which stands in for the glass. Each face has seven Ga–O and seven N–Si bonds to the film. The cell is one of 48 networks that were annealed by switching bonds under a model of springs, with four H atoms on chosen sorts of site. The learned potential PET-MAD relaxed the lowest, and r²SCAN chose among eight for a low energy, a clean gap, a small field in the channel and a usual density. The cell was aged until 47 anneals and pushes with PET-MAD proposed nothing that r²SCAN put 0.01 eV lower. r²SCAN then relaxed its atoms and its period. A real interface has many local structures, and this is only one.", "method": "Plane-wave PAW DFT in our DFT code, with waves that fade out about a cutoff of 510 eV and end at 561, the one k-point (¼, ¼, ¼) and 0.01 eV of Gaussian smearing. The meta-GGA r²SCAN and the screened hybrid HSE06 each relaxed all the atoms, at a fixed lattice. The learned potential PET-MAD, which knows no charge, relaxed 118 starts of the bare defect and 64 with the passivant, and proposed their forms. Rough neutral single points, and then the relaxed states' orbitals, suggested which charges could be stable with the Fermi level between about -0.9 and 4.8 eV on HSE06's scale below. No charge past ±4 was tried, nor past ±2 in a cell that differs from the clean one only by an O atom or an added H. r²SCAN relaxed the likeliest forms, and any that were built by rule, with the charge +3, +2, +1, 0, −1, −2 or −3 when bare and +3, +2, +1, 0, −1 or −2 with the passivant. In each charge that the bare defect or the passivated one held, it also relaxed any new form among the lowest two that another learned potential found from those forms and 32 or more distortions. For the bare and the passivated defect that search had two rounds, whose starts and forms are counted together, repeats included. The second had more and other distortions, and handed up to twice as many forms to r²SCAN. HSE06 relaxed the lowest of them, and further starts. Each charge's lowest state was then solved again with a free spin and a search for lower electronic states. A charge counts only if it stays at the defect, and its periodic images are removed by this study's own solution of Komsa and Pasquarello's model for layered dielectrics. The single points are only of the charges that HSE06 holds. So small a cell can't show a shallow level. A layer's band edges are calculated apart, in the same functional on a k-mesh, and lined up by the potential at its inner atoms. They are the bulk material's, and lack a thin layer's confinement, though a monolayer's are those of the lone sheet. A crystal's have r²SCAN's shift from spin–orbit coupling, which nothing else has, and a glass's lie in the tails of its bands. No energy has vibrations or temperature.", "known_errors": "Against 10 measured activation energies of H₂'s reaction with dangling bonds and of the H's loss, with zero-point terms, HSE06 was 0.35 eV off on average (16% of their size). That missed our marks, but beat predicting no change between like cases. The others' mean misses were: HISS 0.36 eV (17%), r²SCAN 0.39 eV (18%). At the Si and Ge of a channel, its barriers counted from H₂ in the gas were on average 0.33 eV too low (21%), and its energies to free an H atom 0.48 eV too high (18%). Some of the measured barriers count from H₂ dissolved in the oxide, which could move that first error by 0.1 eV (6%) either way. Those are all in Si, SiGe, SiC or SiO₂, and no other material's, passivant's or step's energy was checked. r²SCAN's anharmonic X–H stretches were on average 2.6% from 12 measured ones, some of them on free surfaces. That failed our check, as it did no better between like cases than predicting no change. Against 10 measured levels of dangling bonds at Si and SiC under SiO₂, HSE06 was 0.58 eV off on average (28% of the gap). That failed our check, as it did no better between like cases than predicting no change. On Si its +1/0 levels were on average 0.31 eV too low (28%), and its 0/−1 levels 0.13 eV too high (12%). On SiC those of a C adatom over a second-layer C, which may not be the measured centre, were 2.01 eV too high (62%). On the hollow site, which was tried afterwards, its +1/0 level was 0.43 eV too low (13%), and its 0/−1 level 0.92 eV too high (28%). Against 46 measured levels of main-group defects in bulk crystals, placed in the middle of such stacks' channels, HSE06 gave a value for 43, and was 0.13 eV off on average (7% of the gap). That missed our marks, but beat predicting no change between like cases. Against 24 measured levels of transition metals placed likewise, HSE06 was 0.18 eV off on average (13% of the gap). That passed our check. Against 9 measured levels in insulators, which are less surely assigned, HSE06 gave a value for 7, and was 0.54 eV off on average (8% of the insulator's calculated gap), mostly too low. That missed our marks, but beat predicting no change between like cases. Against 36 measured valence offsets at insulators, HSE06 was 0.73 eV off on average (36% of their size), mostly too low. That missed our marks, but beat predicting no change between like cases. HSE06's isotropic hyperfine couplings were a median of 22% from 9 measured ones. That missed our marks, but beat predicting no change between like cases. A 4×4 k-mesh moved r²SCAN's formation energies of seven defects by up to 0.03 eV (about 1%) in a stack on Si that is 12 Å wide, and a Si vacancy's by 0.18 eV (about 5%) in one of 11 Å. The search for forms had one round unless the method says two, and it can miss a lower one, above all in a glass. After one round, a harder search put some charge over 0.1 eV lower in r²SCAN in 18 of 70 random defects, by 0.55 eV on average (19% of those formation energies) and up to 1.3. After two, a third round did so in 8 of 50 others, by 0.47 eV on average (23% of those formation energies) and up to 1.0. A state with fewer than two unpaired electrons had our DFT code's light search for lower electronic states, and its standard one lowered none of 180 such states. In 139 defects, VASP's r²SCAN levels on the same structures differed by 0.02 eV on average (0.8% of the first layer's HSE06 gap). In 73 cases drawn at random, a wider search from another seed found a passivated form over 0.1 eV lower in r²SCAN for 21, by up to 3.44 eV (74% of its binding energy). In 69 cases, VASP's r²SCAN binding energy on the same structures differed by 0.03 eV on average (0.5%).", "notes": ["The lone interstitial: In HSE06's charge −1 it brings the new bonds Ga85–F270, Ga86–F270 and Ga117–F270. Charge +3 and +2 is lower in part of the gap, with holes in a new bond between two of the stack's anions beside the F.", "At a level outside the gap of GaN, one of the two charges would in time give its carrier to those bands. It stays at the defect here, since this thin cell's gap is wider or its own atoms hold it.", "Bare: In HSE06's charge +3 a neighbouring O has moved into the vacant site and left its own, which makes another defect. So a level between such a charge and another joins two different defects.", "Bare: In HSE06 these atoms have left their sites in the clean stack, by up to 3.0 Å: in charge +3, Si183; in charge +2, +1 and 0, Si183 and O200. The energies and levels of such a charge include that rearrangement.", "With the passivant: In charge −1 it lies 0.8 Å into the amorphous SiO₂ from interface 1, GaN(1-100) under SiO₂."], "conventions": "Edges, levels and orbitals count from each functional's own valence edge of GaN, where that layer comes nearest to the bare defect, though a lone interstitial inside that layer counts from the edge at its own place. A built-in field makes that edge vary with depth, which moves any energy that changes the charge. A binding energy is what it takes to remove the passivant, and a reaction energy is negative where passivation gives energy off. An energy at an edge or at mid-gap has the Fermi level there in GaN, and each defect in its lowest held charge. Atoms keep their numbers in the clean stack, added ones follow those, and z runs across the layers. Each near atom is at its periodic image nearest the defect, so a bond may cross the cell's edge. An IAO charge is an atom's charge in our DFT code's intrinsic atomic orbitals.", "band_edges_eV": {"HSE06": {"GaN": {"valence": 0.0, "conduction": 3.21}, "amorphous SiO₂": {"valence": -0.89, "conduction": 6.58}}, "HISS": {"GaN": {"valence": 0.0, "conduction": 4.06}, "amorphous SiO₂": {"valence": -1.15, "conduction": 7.39}}, "TASK": {"GaN": {"valence": 0.0, "conduction": 3.11}, "amorphous SiO₂": {"valence": -0.74, "conduction": 7.75}}, "r²SCAN": {"GaN": {"valence": 0.0, "conduction": 2.36}, "amorphous SiO₂": {"valence": -0.61, "conduction": 5.75}}, "G₀W₀ from HSE06, in the bulk crystal, on HSE06's scale, with no like correction to the defect's levels": {"known_error": "G₀W₀'s edges aren't shown to be better than the hybrids'. It has no vertex terms or vibrations, its gap of Si is 1.41 eV, or 26% over the 1.12 measured at room temperature, and a start from r²SCAN made seven crystals' gaps 6 to 15% narrower.", "GaN": {"valence": -0.8, "conduction": 3.11}}}, "binding_energy_eV": {"against 2 free F atoms": {"with both in charge +1": {"HSE06": 9.69, "HISS": 10.01, "r²SCAN": 10.28}, "with both in charge −1": {"HISS": 10.31, "r²SCAN": 10.26}, "at the valence edge": {"HSE06": 6.27, "HISS": 5.77, "r²SCAN": 8.08}, "at mid-gap": {"HSE06": 9.48, "HISS": 9.83, "r²SCAN": 10.28}, "at the conduction edge": {"HISS": 10.31}}}, "reaction_energy_at_mid-gap_eV": {"exchanging atoms with F₂ molecules": {"HSE06": -7.93, "HISS": -8.53, "r²SCAN": -8.57}, "from 2 HF, giving off H₂": {"HSE06": -2.12, "HISS": -2.45, "r²SCAN": -2.94}}, "effect on the gap of GaN": {"bare, it has a deep level in the gap; with the passivant, it has a deep level in the gap": ["HSE06", "HISS", "TASK", "r²SCAN"]}, "charge_transition_levels_eV": {"bare": {"+3/+1": {"HSE06": 1.71, "HISS": 2.12, "TASK": 1.29, "r²SCAN": 1.1}, "−1/−2": {"HSE06": 4.13, "HISS": 4.65, "TASK": 3.77, "r²SCAN": 3.48}, "−2/−3": {"HSE06": 4.66, "HISS": 5.3, "TASK": 4.37}}, "passivated": {"+1/−1": {"HSE06": 2.9, "HISS": 3.33, "TASK": 2.52, "r²SCAN": 2.34}}}, "agreement_of_the_functionals": {"spread_of_the_binding_energy_at_mid-gap": "0.80 eV, or 8% of HSE06's binding energy", "all_give_the_reaction_with_the_elements_one_sign": true}, "bare_at_mid-gap_in_HSE06": [{"charge": "+3", "net_spin_moment_mu_B": 0, "atoms": [{"atom": "Si183", "bonds_angstrom": {"O208": 1.566, "O212": 1.57, "O227": 1.642, "O211": 1.76}, "bond_angles_degrees": [86.8, 106.8, 108.8, 110.0, 118.8, 124.9], "iao_charge": 1.84, "iao_charge_in_the_clean_stack": 1.72}, {"atom": "Ga147", "bonds_angstrom": {"O266": 1.83, "O200": 1.914, "N130": 1.915, "N142": 1.948}, "bond_angles_degrees": [102.8, 104.4, 105.5, 107.4, 112.2, 124.5], "iao_charge": 1.04, "iao_charge_in_the_clean_stack": 0.96}, {"atom": "Ga131", "bonds_angstrom": {"O200": 1.922, "N132": 1.943, "N119": 1.974, "N155": 2.051}, "bond_angles_degrees": [102.5, 103.2, 110.6, 111.4, 111.5, 117.2], "iao_charge": 0.95, "iao_charge_in_the_clean_stack": 0.88}, {"atom": "Ga143", "bonds_angstrom": {"O200": 1.914, "N128": 1.922, "N144": 1.936, "N160": 1.98}, "bond_angles_degrees": [106.3, 107.0, 109.1, 109.4, 111.3, 113.8], "iao_charge": 0.94, "iao_charge_in_the_clean_stack": 0.85}, {"atom": "Ga145", "bonds_angstrom": {"N132": 1.853, "N144": 1.865, "N146": 1.887}, "bond_angles_degrees": [116.7, 116.8, 117.2], "iao_charge": 1.0, "iao_charge_in_the_clean_stack": 0.97}, {"atom": "O200", "bonds_angstrom": {"Ga147": 1.914, "Ga143": 1.914, "Ga131": 1.922}, "bond_angles_degrees": [111.7, 113.5, 114.7], "iao_charge": -0.74, "iao_charge_in_the_clean_stack": -0.86}, {"atom": "Ga159", "bonds_angstrom": {"N136": 1.876, "N142": 1.882, "N160": 1.917}, "bond_angles_degrees": [113.7, 115.1, 118.9], "iao_charge": 0.97, "iao_charge_in_the_clean_stack": 0.97}, {"atom": "O227", "bonds_angstrom": {"Si183": 1.642, "Si167": 1.655}, "bond_angles_degrees": [95.3], "iao_charge": -0.9, "iao_charge_in_the_clean_stack": -0.87}], "distances_across_the_defect_angstrom": {"Ga147–Ga131": 3.17, "Ga131–Ga143": 3.21, "Ga147–Ga143": 3.22, "Si183–Ga147": 4.04, "Si183–Ga143": 4.55, "Si183–Ga131": 5.59}, "new_bonds_angstrom": {"Ga143–O200": 1.91, "Ga147–O200": 1.91, "Si183–O211": 1.76, "Si183–O227": 1.64}, "broken_bonds_angstrom": {"Ga145–O200": 3.45, "Ga159–O227": 2.91, "Si183–O200": 3.97}, "largest_move_of_a_host_atom_angstrom": {"within 5 Å": 2.82, "beyond": 0.67}, "included_correction_for_periodic_images_eV": 1.05}], "passivated_in_HSE06": [{"charge": "+1", "net_spin_moment_mu_B": 0, "atoms": [{"atom": "F270", "bonds_angstrom": {"Ga143": 2.02, "Ga131": 2.049, "Ga147": 2.148}, "bond_angles_degrees": [115.3, 119.2, 122.8], "iao_charge": -0.43}, {"atom": "F271", "bonds_angstrom": {"Si183": 1.62}, "iao_charge": -0.51}, {"atom": "Si183", "bonds_angstrom": {"O200": 1.581, "O212": 1.583, "O208": 1.618, "F271": 1.62}, "bond_angles_degrees": [102.1, 106.6, 107.0, 109.5, 113.4, 117.2], "iao_charge": 1.86, "iao_charge_in_the_clean_stack": 1.72}, {"atom": "Ga147", "bonds_angstrom": {"O266": 1.797, "N130": 1.908, "N142": 1.915, "F270": 2.148}, "bond_angles_degrees": [92.7, 93.2, 106.8, 112.4, 113.5, 136.8], "iao_charge": 1.06, "iao_charge_in_the_clean_stack": 0.96}, {"atom": "Ga131", "bonds_angstrom": {"N132": 1.893, "N119": 1.955, "N155": 2.022, "F270": 2.049}, "bond_angles_degrees": [87.9, 105.8, 107.9, 113.3, 116.8, 121.1], "iao_charge": 0.96, "iao_charge_in_the_clean_stack": 0.88}, {"atom": "Ga143", "bonds_angstrom": {"N128": 1.887, "N144": 1.895, "N160": 1.903, "F270": 2.02}, "bond_angles_degrees": [93.2, 109.4, 110.3, 112.6, 113.7, 115.8], "iao_charge": 0.95, "iao_charge_in_the_clean_stack": 0.85}], "distances_across_the_defect_angstrom": {"Ga147–Ga131": 3.55, "Ga131–Ga143": 3.57, "Ga147–Ga143": 3.6, "Si183–Ga143": 3.7, "Si183–Ga147": 3.85, "Si183–Ga131": 3.98}, "new_bonds_angstrom": {"Ga131–F270": 2.05, "Ga143–F270": 2.02, "Ga147–F270": 2.15, "Si183–F271": 1.62}, "largest_move_of_a_host_atom_angstrom": {"within 5 Å": 1.46, "beyond": 1.33}, "localised_orbitals": [{"eV": 4.76, "spin": "both", "filling": 0.0, "share_on_the_near_atoms": 0.41, "largest_shares": {"Ga147": 0.07, "Ga131": 0.06, "Ga143": 0.05, "F270": 0.05}}], "included_correction_for_periodic_images_eV": 0.13, "near_atoms_angstrom": {"F270": [-0.12, 0.09, -1.03], "F271": [0.18, -0.31, 1.34], "Ga147": [-0.1, -1.99, -0.5], "Si183": [-0.56, 1.05, 1.83], "O200": [-0.17, 2.18, 0.79], "Ga131": [1.72, 0.91, -1.44], "Ga143": [-1.85, 0.93, -1.64], "O208": [-2.11, 0.59, 1.87], "O266": [-0.14, -2.95, 1.02], "N130": [1.47, -2.33, -1.54], "N155": [3.18, 0.23, -0.22], "N142": [-1.73, -2.36, -1.43], "N160": [-3.28, 0.27, -0.57], "Ga145": [-0.11, 3.32, -0.62], "N132": [1.5, 2.79, -1.55], "O212": [-0.05, 1.33, 3.3], "N119": [1.53, 0.24, -3.26], "N144": [-1.71, 2.82, -1.59], "O258": [2.77, -0.62, 2.48], "N128": [-1.72, 0.21, -3.38], "Ga126": [-1.71, -1.74, -3.32], "O254": [1.07, -0.7, 4.52]}}, {"charge": "0", "net_spin_moment_mu_B": 1, "atoms": [{"atom": "F270", "bonds_angstrom": {"Ga143": 1.935, "Ga147": 2.041}, "bond_angles_degrees": [127.4], "iao_charge": -0.43}, {"atom": "F271", "bonds_angstrom": {"Si183": 1.606}, "iao_charge": -0.52}, {"atom": "Si183", "bonds_angstrom": {"O200": 1.577, "O212": 1.59, "F271": 1.606, "O208": 1.625}, "bond_angles_degrees": [103.4, 105.4, 108.6, 109.4, 113.5, 115.5], "iao_charge": 1.87, "iao_charge_in_the_clean_stack": 1.72}, {"atom": "Ga147", "bonds_angstrom": {"O266": 1.802, "N130": 1.901, "N142": 1.924, "F270": 2.041}, "bond_angles_degrees": [91.7, 99.5, 105.3, 112.1, 115.3, 132.0], "iao_charge": 1.06, "iao_charge_in_the_clean_stack": 0.96}, {"atom": "Ga131", "bonds_angstrom": {"N132": 1.939, "N119": 2.001}, "bond_angles_degrees": [105.6], "iao_charge": 0.69, "iao_charge_in_the_clean_stack": 0.88}, {"atom": "Ga143", "bonds_angstrom": {"N128": 1.887, "N160": 1.894, "N144": 1.898, "F270": 1.935}, "bond_angles_degrees": [96.5, 102.9, 112.7, 112.9, 113.9, 116.1], "iao_charge": 0.95, "iao_charge_in_the_clean_stack": 0.85}, {"atom": "N155", "bonds_angstrom": {"Si169": 1.77, "Ga153": 1.952, "Ga137": 1.957}, "bond_angles_degrees": [104.7, 114.8, 120.9], "iao_charge": -0.92, "iao_charge_in_the_clean_stack": -0.88}], "distances_across_the_defect_angstrom": {"Ga147–Ga131": 3.5, "Ga131–Ga143": 3.56, "Ga147–Ga143": 3.57, "Si183–Ga143": 3.77, "Si183–Ga147": 3.88, "Si183–Ga131": 3.94}, "new_bonds_angstrom": {"Ga143–F270": 1.94, "Ga147–F270": 2.04, "Si183–F271": 1.61}, "broken_bonds_angstrom": {"Ga131–N155": 2.52}, "largest_move_of_a_host_atom_angstrom": {"within 5 Å": 1.48, "beyond": 1.32}, "hirshfeld_spins": {"Ga131": 0.35, "N155": 0.19, "N119": 0.1, "N132": 0.06}, "hyperfine_couplings_MHz": [{"atom": "Ga131", "isotope": "Ga-69", "isotropic": 4339.5, "principal_values": [4281.8, 4300.7, 4436.1]}, {"atom": "F270", "isotope": "F-19", "isotropic": 394.7, "principal_values": [361.8, 362.9, 459.6]}, {"atom": "N155", "isotope": "N-14", "isotropic": 115.7, "principal_values": [106.2, 106.8, 134.1]}, {"atom": "N119", "isotope": "N-14", "isotropic": 55.3, "principal_values": [50.2, 50.5, 65.3]}], "localised_orbitals": [{"eV": 2.34, "spin": "up", "filling": 1.0, "share_on_the_near_atoms": 0.71, "largest_shares": {"Ga131": 0.34, "N155": 0.17, "N119": 0.1, "N132": 0.07}}, {"eV": 3.79, "spin": "down", "filling": 0.0, "share_on_the_near_atoms": 0.45, "largest_shares": {"Ga131": 0.18, "N155": 0.1, "N119": 0.06, "N132": 0.04}}, {"eV": 4.91, "spin": "up", "filling": 0.0, "share_on_the_near_atoms": 0.34, "largest_shares": {"Ga131": 0.12, "F270": 0.04, "Ga137": 0.03, "Ga147": 0.03}}, {"eV": 5.17, "spin": "down", "filling": 0.0, "share_on_the_near_atoms": 0.4, "largest_shares": {"Ga131": 0.1, "Ga147": 0.06, "F270": 0.06, "Ga143": 0.04}}], "included_correction_for_periodic_images_eV": 0.0}, {"charge": "−1", "net_spin_moment_mu_B": 0, "atoms": [{"atom": "F270", "bonds_angstrom": {"Ga147": 1.875, "Ga131": 2.04}, "bond_angles_degrees": [107.0], "iao_charge": -0.46}, {"atom": "F271", "bonds_angstrom": {"Si183": 1.575}, "iao_charge": -0.54}, {"atom": "Si183", "bonds_angstrom": {"F271": 1.575, "O200": 1.582, "O212": 1.61, "O208": 1.63}, "bond_angles_degrees": [104.3, 104.7, 104.8, 112.1, 114.1, 115.8], "iao_charge": 1.86, "iao_charge_in_the_clean_stack": 1.72}, {"atom": "Ga147", "bonds_angstrom": {"O266": 1.803, "F270": 1.875, "N130": 1.927, "N142": 1.958}, "bond_angles_degrees": [91.9, 102.5, 105.2, 110.9, 113.9, 132.2], "iao_charge": 1.05, "iao_charge_in_the_clean_stack": 0.96}, {"atom": "Ga131", "bonds_angstrom": {"N132": 1.951, "N119": 2.0, "F270": 2.04, "Ga143": 2.443}, "bond_angles_degrees": [89.6, 103.3, 104.8, 106.9, 120.9, 127.0], "iao_charge": 0.7, "iao_charge_in_the_clean_stack": 0.88}, {"atom": "Ga143", "bonds_angstrom": {"N160": 1.972, "N128": 1.977, "N144": 1.986, "Ga131": 2.443}, "bond_angles_degrees": [95.0, 97.2, 104.1, 104.7, 110.0, 143.6], "iao_charge": 0.54, "iao_charge_in_the_clean_stack": 0.85}, {"atom": "N155", "bonds_angstrom": {"Si169": 1.746, "Ga137": 1.922, "Ga153": 1.922}, "bond_angles_degrees": [107.0, 113.8, 119.7], "iao_charge": -0.98, "iao_charge_in_the_clean_stack": -0.88}], "distances_across_the_defect_angstrom": {"Ga131–Ga143": 2.44, "Ga147–Ga131": 3.15, "Ga147–Ga143": 3.45, "Si183–Ga143": 3.83, "Si183–Ga131": 3.98, "Si183–Ga147": 4.4}, "new_bonds_angstrom": {"Ga131–Ga143": 2.44, "Ga131–F270": 2.04, "Ga147–F270": 1.87, "Si183–F271": 1.58}, "broken_bonds_angstrom": {"Ga131–N155": 3.2}, "largest_move_of_a_host_atom_angstrom": {"within 5 Å": 1.05, "beyond": 1.04}, "localised_orbitals": [{"eV": 1.33, "spin": "both", "filling": 1.0, "share_on_the_near_atoms": 0.57, "largest_shares": {"Ga143": 0.23, "Ga131": 0.2, "N128": 0.09, "N144": 0.07}}], "included_correction_for_periodic_images_eV": 0.12}], "higher_forms_with_the_passivant": {"charge +1": {"r²SCAN": [{"eV_higher": 0.35, "net_spin_moment_mu_B": 0, "new_bonds_angstrom": {"Ga143–F270": 2.12, "Ga147–F270": 2.04, "Si183–F271": 1.57}}]}, "charge 0": {"HSE06": [{"eV_higher": 0.11, "net_spin_moment_mu_B": 1, "new_bonds_angstrom": {"Ga131–F270": 1.96, "Ga147–F270": 1.89, "Si183–F271": 1.57}}], "r²SCAN": [{"eV_higher": 0.14, "net_spin_moment_mu_B": 1, "new_bonds_angstrom": {"Ga131–F270": 1.97, "Ga147–F270": 1.89, "Si183–F271": 1.57}}, {"eV_higher": 0.28, "net_spin_moment_mu_B": 1, "new_bonds_angstrom": {"Ga143–F270": 1.95, "Ga147–F270": 1.91, "Si183–F271": 1.57}}, {"eV_higher": 0.44, "net_spin_moment_mu_B": 1, "new_bonds_angstrom": {"Ga131–F270": 1.93, "Ga143–F270": 1.91, "Si183–F271": 1.57}}]}, "charge −1": {"r²SCAN": [{"eV_higher": 0.04, "net_spin_moment_mu_B": 0, "new_bonds_angstrom": {"Ga131–Ga143": 2.44, "Ga131–F270": 2.03, "Ga147–F270": 1.88, "Si183–F271": 1.58}, "broken_bonds_angstrom": {"Ga131–N155": 3.17}}, {"eV_higher": 0.76, "net_spin_moment_mu_B": 0, "new_bonds_angstrom": {"Ga131–Ga137": 2.78, "Ga147–F270": 2.03, "Si183–F271": 1.61}, "broken_bonds_angstrom": {"Ga131–N155": 2.85}}, {"eV_higher": 1.02, "net_spin_moment_mu_B": 0, "new_bonds_angstrom": {"Ga131–Ga137": 2.7, "Ga143–F270": 1.97, "Ga147–F270": 1.98, "Si183–F271": 1.58}, "broken_bonds_angstrom": {"Ga131–N155": 2.85}}]}}, "charges_tried_and_not_held_with_the_passivant": {"r²SCAN": {"+3": "a hole lay in the stack's own filled states, wholly or in part", "+2": "a hole lay in the stack's own filled states, wholly or in part", "−2": "an electron lay in the stack's own empty states, wholly or in part"}}, "run_times": ["r²SCAN relaxation in our DFT code, 112 runs (268 to 270 atoms): 61 to 2,453 s each on 16 vCPUs (AMD EPYC, Intel Xeon, Intel Xeon 6975P-C).", "search of the defect's forms with the learned potential PET-MAD, 6 runs (268 to 270 atoms): 215 to 604 s each on 16 vCPUs (AMD EPYC, Intel Xeon).", "r²SCAN single point with a search for lower states in our DFT code, 17 runs (268 to 270 atoms): 144 to 771 s each on 16 vCPUs (AMD EPYC, Intel Xeon, Intel Xeon 6975P-C).", "r²SCAN rough single points on the proposed forms in our DFT code, 17 runs (268 to 270 atoms): 89 to 286 s each on 16 vCPUs (AMD EPYC, AMD EPYC 9755, Intel Xeon, Intel Xeon 6975P-C).", "relaxations with a learned potential, and not DFT, 25 runs (268 to 270 atoms): 8 to 23 s each on one shared H100.", "HSE06 relaxation in our DFT code, 3 runs (269 to 270 atoms): 459 to 886 s each on 16 vCPUs (AMD EPYC, AMD EPYC 9755).", "HSE06 single point with a search for lower states in our DFT code, 6 runs (268 to 269 atoms): 38 to 82 s each on one H200.", "HSE06 relaxation in our DFT code, 6 runs (268 atoms): 17 to 37 s each on one H200.", "HSE06 relaxation in our DFT code, 9 runs (268 to 270 atoms): 16 to 38 s each on one H100.", "HSE06 single point with a search for lower states in our DFT code, 2 runs (268 atoms): 42 to 46 s each on one H100.", "HISS single point with a search for lower states in our DFT code, 4 runs (268 atoms): 61 to 64 s each on one H100.", "HISS single point with a search for lower states in our DFT code, 4 runs (268 to 269 atoms): 59 to 131 s each on one H200.", "TASK single point with a search for lower states in our DFT code, 11 runs (268 to 270 atoms): 142 to 779 s each on 16 vCPUs (AMD EPYC, Intel Xeon).", "HSE06 relaxation in our DFT code, 3 runs (270 atoms): 535 to 1,992 s each on 32 vCPUs (AMD EPYC).", "HSE06 single point with a search for lower states in our DFT code, 8 runs (270 atoms): 877 to 2,366 s each on 32 vCPUs (AMD EPYC, AMD EPYC 9755, Intel Xeon).", "HISS single point with a search for lower states in our DFT code, 3 runs (270 atoms): 940 to 1,600 s each on 32 vCPUs (AMD EPYC, Intel Xeon).", "a search with a learned potential, with no result: 0 s on 4 vCPUs.", "relaxations with the learned potential PET-MAD, and not DFT (270 atoms): 467 s on 16 vCPUs (AMD EPYC).", "r²SCAN relaxation in our DFT code (269 atoms): 14 s on one H100."]}